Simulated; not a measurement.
{"step": "Ti(CH3)2Cp2* → Ti(CH3)2(Cp)* + (Cp)*", "abbreviations": {"Cp": "cyclopentadienyl, C5H5"}, "face": "Al₃Ti(110)", "about": "Part of a network of reactions for the thermal atomic layer deposition of Al3Ti on itself. The slab was cut from the crystal at rev-vdW-DF2's lattice (a = 3.833, c = 8.610 Å), and is 8.1 Å thick, with its lowest 57% of atoms held and Al outermost. In rev-vdW-DF2 it had the lowest surface energy of 23 endings of 9 low-index faces that aren't polar, each in its smallest cell, at chemical potentials midway between those of the film's equilibria with its two neighbouring solids. In rev-vdW-DF2's tests of this slab with Cl, CO and an adatom, a finer k-mesh than the energies' moved an energy of adsorption by up to 0.03 eV (1.9%), a wider cell (where the site was the same) by 0.007 eV (0.5%), and more held layers by 0.07 eV (4.5%), where the percentages are of those energies' mean size.", "method": "Plane-wave PAW DFT in our DFT code. rev-vdW-DF2 made the structures and vibrations, from starts that learned potentials proposed, and r²SCAN+rVV10, optB88-vdW and RPBE are single points on those structures. optB88-vdW is close kin to rev-vdW-DF2, so their agreement shows little, and RPBE has no dispersion, so it binds large fragments too weakly. A star marks what is adsorbed. Each fragment is alone in its cell on a clean face, where a film that grows is crowded and rough. Energies are electronic, with no zero-point energy unless they say so. The slab is Al88Ti24, with its lowest 64 atoms held, in a cell of 1.87 nm² by 27.5 Å, with a dipole correction. Its k-mesh is 2×2 shifted for structures and 2×2 shifted for energies, which are extrapolated from a Gaussian smearing of 0.2 eV. Each energy had a search for lower electronic states. rev-vdW-DF2's also tested for a magnet, and the other methods have spin only where it found one. Wavenumbers are with the slab held still, so by the reduced mass the stretch of a bond to one of its atoms is too low, by up to about half where that atom is much the lighter. Reactants and products are each at their lowest found, and apart, from runs that aren't among those timed here. For a metal complex that any cycle doses, a whole silane, H2, O2, O3 and N2O, that is only among the forms in which it lands from the gas. Free molecules and solids were relaxed in rev-vdW-DF2 too, in cells and meshes of their own, and each method has one cutoff for them and the slab. Atoms count as bonded within 1.22 times the sum of their covalent radii plus 0.1 Å, and hollows of different stacking aren't told apart.", "search": "The learned potential PET-MAD began 64 scans, and refined the lowest. Another learned potential climbed from 32 copies of the lowest tops. DFT tried 3 of the lowest paths, and a lower one may exist. Moves between sites and conformers are taken to be faster than the step. One calculator jumped between all these structures, which is the likely cause of any warning on its trajectory's energy.", "known_errors": ["Against 15 barriers of small molecules on Ru, Rh, Ir and NiAl, derived from measurements (three are those of functionals that match molecular beams, one of them RPBE), the mean absolute error was 0.41 eV (46% of the mean size) in rev-vdW-DF2, 0.50 (55%) in r²SCAN+rVV10, 0.35 (39%) in optB88-vdW and 0.16 (18%) in RPBE. On average rev-vdW-DF2 put the 7 from the gas 0.56 eV (77%) too low, the 5 splittings on the surface 0.29 eV (31%) too low and the 3 recombinations 0.28 eV (22%) too high. In rev-vdW-DF2, 29 differences between them of over 0.2 eV (0.87 on average) were 58% off, and 86% had the right sign. So rev-vdW-DF2 missed our pass mark (0.2 eV and 25%, with differences under 50% off and 85% right in sign). RPBE met it. Trends between faces are barely tested. No measured case had a halogen, a precursor or a large ligand, or was on Mo or a silicide.", "In all 26 whole reactions that were checked against tabulated enthalpies (of metal halides, carbonyls and RuO₄), all four methods put the way from the gaseous precursor to the film too far uphill, by a mean 1.6 to 1.9 eV a molecule (47% to 57% of the mean size). Their spread doesn't show this error, and how it's shared among the steps is unknown.", "A random 162 steps were searched again on PET-MAD alone, about three times as hard and from another seed. In rev-vdW-DF2 its top was over 0.1 eV lower (about 14% of a typical barrier) in 24, and that much higher in 11. Only 10 of the lower ones were converged saddles that lead to the products, and those were at most 0.5 eV lower.", "As a test of the program alone, VASP made r²SCAN+rVV10 single points on the same structures for 1099 steps of smaller fragments without spin. Its barriers differed from our DFT code's by a mean 0.004 eV (0.6% of their mean size), and by at most 0.03."], "outcome": "On the lowest proposed path DFT couldn't converge this step's saddle, so the barrier is only an estimate, which may be too high or too low. The top is no stationary point: DFT relaxed it with its reacting coordinates held where PET-MAD's path was highest, and with springs on any other bond within the adsorbate that was about to part. Its distances from the slab were held too, as a first relaxation slid away from that point or was otherwise unsound. ", "reaction_energy_eV": {"rev-vdW-DF2": -0.41, "r²SCAN+rVV10": -0.47, "optB88-vdW": -0.31, "RPBE": 0.11, "range": "0.58 eV, 178% of their mean size (0.16 eV without RPBE)", "signs": "differ, but only by RPBE's"}, "in_rev-vdW-DF2": {"apart": {"Ti(CH3)2Cp2*": "no bond to the slab", "Ti(CH3)2(Cp)*": "Ti to 4 Al and 1 Ti; C to 1 Al (×2)", "(Cp)*": "C to 1 Al (×2)"}, "at_the_top": {"bonds_to_the_slab_Å": {"C2–Al(s)": [2.05], "C22–Al(s)": [2.22], "C28–Al(s)": [2.19]}, "own_bonds_Å": {"Ti1–C2": 2.39, "Ti1–H3": 2.12, "Ti1–H4": 2.04, "Ti1–C6": 2.11, "Ti1–C10": 2.36, "Ti1–C12": 2.29, "C10–C12": 1.42, "Ti1–C14": 2.25, "C12–C14": 1.42, "Ti1–C16": 2.31, "C14–C16": 1.43, "Ti1–C18": 2.4, "C10–C18": 1.42, "C16–C18": 1.42, "C20–C22": 1.42, "C22–C24": 1.44, "C24–C26": 1.39, "C20–C28": 1.42, "C26–C28": 1.44}, "bader_charge_e": -1.22, "bader_charges_e": {"Ti1": 1.47, "C2": -0.72, "C6": -0.5, "C10": -0.16, "C12": -0.15, "C14": -0.16, "C16": -0.17, "C18": -0.13, "C20": -0.13, "C22": -0.37, "C24": -0.06, "C26": -0.07, "C28": -0.4}, "work_function_eV": {"clean": 4.31, "with_it": 3.82}, "moment_of_the_cell_μB": 1.43, "largest_move_of_a_slab_atom_Å": 0.19, "wavenumbers_cm-1": "98i 9 27 36 40 51 65 71 72 91 98 116 136 147 231 249 254 276 308 329 336 378 401 478 510 513 576 577 593 600 710 715 716 744 770 771 781 816 821 822 831 836 854 862 881 982 995 998 1001 1040 1046 1049 1053 1060 1096 1104 1116 1231 1245 1341 1343 1348 1350 1355 1365 1393 1416 1419 1436 1441 1477 2726 2819 2841 2918 2942 2995 3087 3102 3107 3114 3123 3130 3130 3139 3145 3153"}}, "notes": ["Ti(CH3)2Cp2* is taken as it lands from the gas, with no full bond from its Ti to the slab. A form with one may be much lower, and may be the one in which it lands on another face.", "Whatever has over nine atoms other than H is in a wider cell than the rest. Each energy is taken against its own cell's clean slab.", "In RPBE the reactant lies above the free molecule at this structure, so that method's rates here mean little."], "doubts": ["Some of these results are doubtful; see the notes after them."], "notes_on_the_results": {"doubts": ["Ti(CH3)2(Cp)* has a moment in r²SCAN+rVV10 that differs from rev-vdW-DF2's by over 2 μB, so that energy may include the slab's own magnetism.", "The top has a moment in r²SCAN+rVV10 that differs from rev-vdW-DF2's by over 2 μB, so that energy may include the slab's own magnetism.", "On PET-MAD the molecule broke as it landed in 21 of 112 tries, so it probably also has a faster way to split than this one."]}, "run_times": ["a search for a fragment's poses with the learned potential PET-MAD (141 atoms): 1,487 s on 16 vCPUs (AMD EPYC).", "a search for a step's saddles with the learned potential PET-MAD (141 atoms): 5,400 s on 16 vCPUs (AMD EPYC).", "rev-vdW-DF2 search for a saddle and its ends in our DFT code, with the learned potential PET-MAD choosing the steps (141 atoms): 18,541 s on 16 vCPUs (AMD EPYC).", "rev-vdW-DF2 relaxation of a slab in our DFT code (112 atoms): 39 s on 16 vCPUs (AMD EPYC).", "rev-vdW-DF2 single point on a slab in our DFT code, with a search for lower electronic states, 3 runs (112 to 141 atoms): 21 to 335 s each on 16 vCPUs (AMD EPYC, Intel Xeon).", "r²SCAN+rVV10 single point on a slab in our DFT code, with a search for lower electronic states, 2 runs (112 to 141 atoms): 121 to 1,274 s each on 16 vCPUs (AMD EPYC).", "optB88-vdW single point on a slab in our DFT code, with a search for lower electronic states, 2 runs (112 to 141 atoms): 41 to 453 s each on 16 vCPUs (AMD EPYC, Intel Xeon).", "RPBE single point on a slab in our DFT code, with a search for lower electronic states, 2 runs (112 to 141 atoms): 27 to 462 s each on 16 vCPUs (AMD EPYC, Intel Xeon).", "searches for saddles and their ends with a learned potential, and not DFT (141 atoms): 34 s on one shared H100.", "rev-vdW-DF2 relaxation of a held top in our DFT code, with the learned potential PET-MAD choosing the steps (141 atoms): 413 s on 16 vCPUs (AMD EPYC).", "rev-vdW-DF2 force constants of an adsorbate by finite differences in our DFT code, 5 runs (141 atoms): 1,163 to 3,706 s each on 16 vCPUs (AMD EPYC, Intel Xeon)."]}